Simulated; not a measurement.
{"formula": "TbRhSb", "space_group": "Pnma", "property": "Bader charges", "method": {"name": "r²SCAN, with Bader's analysis of the density", "program": "our DFT code", "known_error": "In our tests on ten compounds of lanthanides with 4f in the core, our DFT code's charge on the lanthanide was 0.03 to 0.08 e higher than VASP's, and no other element's differed by more."}, "notes": ["A Bader charge is not an oxidation state: in a salt it's usually smaller, and in an alloy it also counts how the atoms share the space.", "Our own script averages the atoms' charges, and gives any maximum of the density on a bond between two like atoms of a non-metal or metalloid to those atoms.", "Electrons between the atoms, as in an electride, count as an atom's unless the density has a maximum there.", "The values leave out spin–orbit coupling.", "The remaining notes are on the crystal's structure and ground state.", "Tb is calculated as trivalent, with its 4f electrons held in the core, so their moment and levels are left out. Its PAW file is pslibrary's, regenerated with an added f projector that was set by agreement with VASP.", "The ground state's values with spin–orbit coupling are our DFT code's without it, plus the changes that VASP finds in r²SCAN, since our DFT code can't add it with our PAW files that hold 4f electrons in the core."], "caution": "The crystal's structure or ground state is in some doubt; see the notes after the results.", "values": {"mean_charges_e": {"Tb": 1.59, "Rh": -1.1, "Sb": -0.48}, "mean_basin_volumes_Å3": {"Tb": 17.2, "Rh": 22.3, "Sb": 24.3}}, "structure": {"cell": {"a": 7.183, "b": 4.54, "c": 7.821}, "sites": [["Tb", "4c", 0.0096, 0.25, 0.2022], ["Rh", "4c", 0.3052, 0.25, 0.9173], ["Sb", "4c", 0.1941, 0.25, 0.5912]], "relaxed_in": "r²SCAN", "starting_structure": "a calculated one from the Materials Project"}, "ground_state": {"method": "r²SCAN", "program": "our DFT code", "energy_above_hull_meV_per_atom": 0, "magnetic_order_without_4f_moments": "none"}, "notes_on_the_results": {"notes": ["The remaining notes are on the crystal's structure and ground state.", "Learned potentials relaxed some other structures of this formula and put them higher, and DFT didn't calculate them, so one may still be lower."]}, "run_times": {"this_property": ["Our DFT code, r²SCAN single point with Bader charges (12 atoms, 360 k-points): 14 s on 16 vCPUs (AMD EPYC)."]}}